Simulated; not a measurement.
{"material": "amorphous La₈₈Si₁₂ oxide", "nominal_atomic_percent": {"La": 34.38, "O": 60.94, "Si": 4.69}, "how_its_cells_were_made": "The learned potential PET-MAD-S 1.6 cooled 6 melts of about 99 atoms (starting temperature 3400 to 4100 K) at 75 to 91 K/ps, with its pressure corrected to DFT's, to 45% of their starting temperature, and then to 300 K in a few ps. VASP, in r²SCAN+rVV10 without spin, then relaxed each glass's atoms and volume at 0 K. Springs kept the hot anions from pairing. So fast a quench leaves more disorder than a real glass has, and the composition may really crystallise or unmix.", "cell": "Number 2 of 6. One cell's values scatter about the glass's.", "atoms_in_the_cell": {"La": 34, "O": 59, "Si": 4}, "structure": {"method": "A learned potential's quench, last relaxed in r²SCAN+rVV10 by our DFT code.", "cubic_cell_side_angstrom": 11.641, "positions_angstrom": {"La": [[5.58, 3.0, 9.77], [8.18, 1.86, 5.22], [8.37, 5.69, 6.48], [3.14, 5.45, 8.45], [0.65, 5.43, 0.26], [1.74, 0.74, 9.27], [8.67, 2.14, 8.71], [10.11, 7.8, 8.63], [8.61, 5.37, 11.26], [10.72, 11.08, 7.63], [4.95, 11.12, 10.81], [10.03, 0.01, 2.89], [0.97, 10.11, 4.87], [10.19, 4.59, 3.24], [11.6, 4.15, 8.39], [3.28, 9.74, 7.63], [3.07, 4.64, 3.96], [10.75, 2.13, 11.57], [2.83, 2.74, 0.49], [3.61, 1.59, 6.46], [8.39, 10.41, 11.36], [8.86, 9.06, 5.09], [1.76, 10.86, 1.05], [7.5, 7.14, 2.46], [4.71, 7.47, 5.32], [5.74, 10.68, 3.11], [4.65, 5.75, 0.65], [6.91, 10.52, 7.96], [1.63, 8.33, 10.1], [7.05, 2.03, 1.02], [10.85, 8.34, 1.65], [0.22, 2.21, 5.39], [6.13, 7.3, 9.08], [0.75, 6.77, 5.96]], "O": [[3.79, 1.57, 10.25], [5.78, 5.68, 6.83], [9.08, 6.86, 4.32], [5.69, 5.22, 3.15], [5.01, 3.45, 5.34], [10.06, 6.11, 1.48], [7.9, 3.22, 10.71], [7.86, 4.29, 4.57], [8.6, 8.99, 1.55], [6.91, 0.72, 9.82], [2.56, 2.3, 4.23], [6.55, 2.48, 3.26], [10.64, 9.54, 3.66], [1.31, 0.26, 3.28], [1.5, 8.81, 2.68], [11.59, 3.59, 1.44], [6.37, 11.36, 1.01], [10.51, 5.89, 7.09], [8.32, 6.25, 9.13], [3.61, 7.09, 3.08], [6.71, 6.75, 0.29], [7.85, 4.35, 1.97], [1.76, 0.03, 6.69], [5.04, 5.34, 9.94], [2.49, 7.48, 0.66], [1.19, 1.16, 11.49], [3.47, 0.92, 1.97], [9.99, 3.01, 6.79], [7.0, 3.37, 7.25], [8.38, 0.45, 7.13], [3.88, 9.48, 1.81], [5.12, 3.42, 0.4], [6.41, 9.48, 10.02], [11.19, 7.54, 10.89], [9.97, 2.28, 3.76], [0.79, 10.05, 8.83], [2.59, 8.62, 5.75], [4.46, 3.52, 7.79], [1.6, 2.8, 7.36], [10.78, 0.14, 5.35], [3.82, 0.01, 4.43], [3.66, 7.7, 9.06], [10.99, 8.91, 6.46], [6.42, 8.6, 3.96], [2.96, 5.84, 5.99], [9.02, 0.84, 0.81], [4.63, 11.61, 7.87], [5.33, 8.85, 7.07], [7.91, 11.36, 4.02], [0.59, 4.79, 4.51], [8.12, 8.09, 7.07], [9.18, 10.01, 9.13], [10.97, 1.47, 9.2], [11.13, 10.54, 0.9], [2.75, 10.47, 10.55], [10.61, 4.27, 10.43], [1.92, 4.32, 10.29], [1.05, 6.59, 8.35], [2.7, 4.73, 1.65]], "Si": [[2.84, 0.89, 3.47], [2.91, 8.18, 2.11], [5.6, 4.05, 6.71], [6.85, 4.09, 3.29]]}}, "density": {"method": "The volume that VASP's r²SCAN+rVV10 gave after the learned potential's quench.", "known_error": "It was 4% from the measured density (root mean square) in 45 oxide glasses and dense films.", "g_per_cm3": 6.08}, "thermal_conductivity": {"method": "Calculated by the harmonic theory of Allen and Feldman, in r²SCAN+rVV10 without spin, by our plane-wave PAW DFT code. That relaxed the cell's atoms again at its volume, to 0.003 eV/Å, and found its force constants by perturbation theory, at 500 eV and Γ. They were interpolated to 4×4×4 wavevectors, with the long-ranged forces of the Born charges. A mode's diffusivity sums its couplings to the others by the heat flux, and we gave that sum's delta function a Gaussian's standard deviation of 0.84 meV, which is four spacings of the lower half of the modes. The modes have Bose–Einstein statistics, and the structure is frozen at every temperature. Anharmonicity, the long free paths of sound waves, any electrons' heat and a film's interfaces are left out.", "known_error": "It usually reads low, and it failed its check on films. For about 55 bulk oxide glasses at room temperature, it gave a median 0.8 of the measured value, and 0.65 to 1.1 for eight in ten. About a quarter of those were measured as diffusivities, which we multiplied by our own heat capacities. For 19 oxide and nitride films the median was 0.8 too, but that range was 0.5 to 1.6, and it predicted the changes between one laboratory's films no better than assuming none. In–Zn and In–Ga–Zn oxides read 0.45 to 0.75, and no oxide of Hf or Zr could be checked. Other temperatures are nearly unchecked, and the cold values can be much lower still, as Si₃N₄'s was at 100 K.", "at_300_k_w_per_m_k": 0.731, "along_x_y_and_z_at_300_k_w_per_m_k": [0.735, 0.718, 0.741], "by_temperature_w_per_m_k": {"100 K": 0.443, "150 K": 0.57, "200 K": 0.649, "250 K": 0.699, "300 K": 0.731, "400 K": 0.769, "500 K": 0.788, "600 K": 0.8}}, "dielectric_response": {"method": "Perturbation theory in r²SCAN+rVV10 by our DFT code, on a shifted 2×2×2 mesh, with the ions' part from the harmonic modes at Γ. One soft mode can dominate that part in a cell.", "known_error": "These weren't themselves checked against measurements. In 356 oxide cells both constants were a median 2% above those of a method in VASP, whose static constant erred by about 25% against measured oxides. That one was 1.6 to 1.8 times too high for five of nine films with much La or Zr, and only 0.4 to 0.6 of the four highest measured constants, those of Nb₂O₅, SrTa₂O₆, LaLuO₃ and a bismuth borate.", "electronic_dielectric_constant": 4.19, "static_dielectric_constant": 26.3, "mean_born_charges_e": {"La": 4.06, "O": -2.56, "Si": 3.2}}, "run_times": ["r²SCAN+rVV10 relaxation, perturbation theory with a field and Allen–Feldman sums in our DFT code (97 atoms): 622 s on 16 vCPUs (AMD EPYC)."]}